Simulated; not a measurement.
{"formula": "NbP", "space_group": "I4_1md", "property": "surface energy and work function", "of": {"face": "(0 0 1)", "terminations": ["P, with Nb at 0.95 Å beneath it as cut", "Nb, with P at 0.95 Å beneath it as cut"]}, "method": {"name": "r²SCAN on a slab", "program": "dft", "known_error": "In our r²SCAN tests, work functions were 0.2 eV too low on average and up to 0.7 (37 faces of 16 crystals), and five elements' mean surface energies within 21% of measurement; compounds' are untested."}, "notes": ["The surface stress is rough: in our test on one face of a metal, it went from 0.8 to 1.9 N/m with the mesh and the thickness.", "The cut breaks 17.9 Nb–Nb (3.31 Å) and 17.9 Nb–P (2.54 Å) bonds per nm², for the two new faces together.", "The slab's two sides differ, so its energy and stress are their means, and any pair of numbers is in the order of the terminations.", "The slab is bare and stoichiometric. A learned potential (PET-OMat) chose its cut and starting positions, from which r²SCAN relaxed it, with its middle held. A reconstruction may have been missed, and no other thickness was tried."], "caution": "The crystal's structure or ground state is in some doubt; see the notes after the results.", "structure": {"cell": {"a": 3.34, "c": 11.448}, "sites": [["Nb", "4a", 0, 0, 0], ["P", "4a", 0, 0, 0.4171]], "relaxed_in": "r²SCAN", "starting_structure": "a calculated one from the Materials Project", "slab": {"atoms": 12, "thickness_A": 17.2, "surface_cell": {"a": 3.34, "b": 3.34, "gamma": 90.0}}}, "values": {"mean_surface_energy_J_per_m2": 2.4, "work_function_eV": [5.54, 4.09], "mean_tensile_surface_stress_averaged_over_directions_N_per_m": 1.6, "outer_atoms_move_out_from_slab_middle_A": [{"P": 0.0}, {"Nb": -0.14}]}, "ground_state": {"method": "r²SCAN", "program": "dft", "energy_above_hull_meV_per_atom": 0, "magnetic_order": "none"}, "notes_on_the_results": {"notes": ["The remaining notes are on the crystal's structure and ground state.", "The ground state's bands, in r²SCAN, touch or overlap only slightly, and that functional can close a real gap."]}, "run_times": {"this_property": ["The learned potential PET-OMat, first guess at the structure, which DFT may not use (4 atoms): 7 s on 4 vCPUs (Intel Xeon).", "The learned potential PET-OMat, screening and relaxations of candidate slabs, 3 runs (at most 112 atoms): from 34 s (1 face) to 1.7 min (12 faces) on 16 vCPUs, summing to 3.0 min.", "r²SCAN relaxation in a fixed cell, 4 runs (cell with vacuum): from 80 s (12 atoms, 121 k-points, 6 steps) to 34 min (40 atoms, 36 k-points, 19 steps) on 16 vCPUs, summing to 39 min.", "r²SCAN single point, 5 runs: from 17 s (12 atoms, 289 k-points, cell with vacuum) to 1.9 min (40 atoms, 81 k-points, cell with vacuum) on 16 vCPUs, summing to 4.6 min.", "r²SCAN single point, 3 runs (4 atoms): from 51 s (3,094 k-points) to 61 s (3,468 k-points) on 4 vCPUs, summing to 2.9 min.", "Together these used 13 vCPU-hours.", "These runs were for 4 cuts of its faces together."]}}